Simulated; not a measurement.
{"reaction": "MgCp2(PMe3) → MgCp2 + PMe3", "what": "Loss of PMe3 from bis(cyclopentadienyl)(trimethylphosphine)magnesium as a neutral molecule, in the gas", "ligands": {"Cp": "cyclopentadienyl", "PMe3": "trimethylphosphine"}, "about": "Each species is calculated as one uncharged molecule in vacuum, in its lowest form found, whatever its form in a real solid, liquid or vapour. Molecules are chosen to fill series, and some have never been made.", "series": ["Loss of L from MgCp2L as a neutral molecule, in the gas"], "method": {"program": "The DFT code, in Gaussian basis sets, with all electrons and scalar relativity (X2C).", "structures": "Shapes, conformers and spins were searched with the learned potential OrbMol-v2. The lowest few of each spin were then relaxed in PBE0-D3(BJ), which also gave the harmonic vibrations. That used x2c-TZVPPall on C and H, and the energies' basis on other atoms.", "energies": "Single points on those structures, each with a search for lower electronic states, in x2c-TZVPPall (quadruple zeta from K on) with added diffuse functions, and with no counterpoise correction. Open shells are unrestricted, and so is a singlet where that lowers it. Each species has the spin that is lowest in ωB97M-V, which is the main method. ωB97M(2) is a double hybrid.", "CCSD(T)": "On restricted Hartree–Fock orbitals, in x2c-TZVPPall, plus MP2's change on going to x2c-QZVPPall with added diffuse functions. Hf to Hg instead have cc-pwCVTZ-PP and cc-pwCVQZ-PP, with core potentials. The valence is correlated, with any shells just under it, and the rest is frozen. It isn't extrapolated to a complete basis.", "thermal_terms": "An ideal gas at 1 bar, of rigid rotors with PBE0-D3(BJ)'s unscaled harmonic vibrations. The entropy of modes under about 100 cm⁻¹ is damped by Grimme's formula. Only one conformer counts, so entropies and free energies of floppy molecules are rough. All the methods share these terms, and the spin–orbit shift.", "charges_and_bond_orders": "Intrinsic charges and spin populations come from the DFT code's own form of intrinsic atomic orbitals, and bond orders are Wiberg–Mayer indices in similar orbitals.", "spin_orbit_coupling": "Only degenerate radicals' first-order lowering is counted, from their PBE0 orbitals, or for a free atom from the DFT code's built-in PBE atom."}, "check_against_measurements": "This reaction counts as unchecked, as the check had too few cases like it. On 25 measured binding enthalpies of neutral ligands (mostly CO on transition metals, and amines and ethers on group 13), ωB97M-V is off by a mean of 13 kJ/mol (12%), and misses the marks that were set beforehand.", "check_of_the_search": "Of 139 random reactions that were searched again, with 2.5 times the effort and other random starts, 0 of 263 species and 2 of 32 saddles came out over 4 kJ/mol lower. The largest fall in a barrier was 41 kJ/mol (13%). The reaction enthalpies moved by a mean of 0.1 kJ/mol (0.04%). That leaves out 1 whose repeat hadn't ended.", "products_less_reactants": {"enthalpy_at_298_K_kJ_per_mol": {"ωB97M-V": 29.2, "PBE0-D3(BJ)": 35.9, "r²SCAN-D4": 29.4, "ωB97M(2)": 27.5, "CCSD(T)": 27.4}, "agreement": "The 5 values agree on its sign. They span 8 kJ/mol, or 29% of ωB97M-V's.", "its_parts_kJ_per_mol": {"ωB97M-V electronic energy": 34.8, "spin–orbit shift": 0.0, "PBE0-D3(BJ) zero-point energy": -3.4, "heating to 298 K": -2.3}, "PBE0-D3(BJ)_entropy_at_298_K_J_per_mol_K": 145, "ωB97M-V_Gibbs_energy_at_1_bar_kJ_per_mol": {"298 K": -14, "500 K": -46, "700 K": -77}, "D3(BJ)_dispersion's_part_of_PBE0's_value_kJ_per_mol": 29.6}, "the_broken_bond_in_PBE0-D3(BJ)": {"ligand": "PMe3", "distances_Å": {"Mg–P": 2.651}, "bond_order": 0.25, "relaxed_force_constant_N_per_m": 45, "ligand's_intrinsic_charge_e": 0.11, "ligand's_Bader_charge_e": 0.01, "electronic_energy_to_part_the_unrelaxed_fragments_kJ_per_mol": 92, "their_relaxation_afterwards_kJ_per_mol": {"the rest": -48, "the ligand": -3}}, "ceilings_on_the_rate": {"method": "A rough ceiling, as no path was searched: the equilibrium constant, times the rate at which the two products would rejoin if every collision of hard spheres 5 Å across did so, and at most kT/h. A barrier to rejoining, a change of spin or the need to line up makes the real rate lower, perhaps by powers of ten. It's the forward rate alone, in the high-pressure limit, so a small molecule at a reactor's pressure can be far slower, and a surface far faster. The rates aren't checked against measurements, and an error of 10 kJ/mol changes one 8-fold at 300 °C. The methods share their entropies, whose error can be tenfold too, and isn't in the spread.", "200 °C": "In every method it's at the cap that kT/h sets, 10^13.0 per s, so the energies don't limit it.", "300 °C": "In every method it's at the cap that kT/h sets, 10^13.1 per s, so the energies don't limit it.", "400 °C": "In every method it's at the cap that kT/h sets, 10^13.1 per s, so the energies don't limit it."}, "species": [{"species": "MgCp2(PMe3)", "name": "bis(cyclopentadienyl)(trimethylphosphine)magnesium", "formula": "C13H19MgP", "spin": "singlet", "starts_relaxed": {"by the learned potential": 48, "by DFT, until clearly higher": 3}, "in_PBE0-D3(BJ)": {"bonds_to_the_centre": [{"ligand": "Cp", "count": 2, "binds": "by 5 of its 5 possible donor atoms", "distances_Å": {"Mg–C": [2.368, 2.394, 2.421, 2.479, 2.495]}, "sum_of_those_bonds'_orders": 0.25, "ligand's_intrinsic_charge_e": -0.9}, {"ligand": "PMe3", "count": 1, "distances_Å": {"Mg–P": 2.651}, "bond_order": 0.25, "relaxed_force_constant_N_per_m": 45, "ligand's_intrinsic_charge_e": 0.11}], "angles_degrees": {"Cp–Mg–Cp": [148], "Cp–Mg–P": [106]}, "centre's_charge_e": {"intrinsic": 1.69, "Bader": 1.71}, "dipole_moment_D": 4.94, "highest_filled_level_eV": -5.72, "orbital_gap_eV": 5.26, "zero_point_energy_kJ_per_mol": 738.4, "entropy_at_298_K_J_per_mol_K": 560, "strongest_harmonic_infrared_bands_[cm⁻¹,km/mol]": [[376, 95], [780, 514], [798, 55], [972, 74], [1038, 85]], "atoms_Å": "Mg 0.000 0.000 0.000; C 0.229 1.043 2.143; C 1.269 1.511 1.309; C 2.138 0.432 1.049; C 1.648 -0.697 1.739; C 0.469 -0.321 2.413; H -0.589 1.634 2.528; H 1.379 2.518 0.937; H 3.039 0.472 0.453; H 2.117 -1.670 1.764; H -0.141 -0.956 3.038; C -1.642 1.342 -1.116; C -1.840 0.056 -1.661; C -0.680 -0.296 -2.380; C 0.238 0.771 -2.280; C -0.361 1.789 -1.509; H -2.355 1.900 -0.527; H -2.732 -0.543 -1.553; H -0.524 -1.209 -2.936; H 1.216 0.815 -2.738; H 0.080 2.743 -1.264; C 1.010 -3.418 -0.885; P -0.392 -2.621 -0.027; C -1.825 -3.326 -0.912; C -0.455 -3.552 1.542; H 0.895 -4.503 -0.920; H 1.077 -3.031 -1.902; H 1.937 -3.171 -0.367; H -1.852 -2.944 -1.932; H -1.779 -4.416 -0.936; H -2.745 -3.019 -0.413; H 0.423 -3.321 2.144; H -0.498 -4.628 1.363; H -1.339 -3.250 2.106"}}, {"species": "MgCp2", "name": "bis(cyclopentadienyl)magnesium", "formula": "C10H10Mg", "spin": "singlet", "starts_relaxed": {"by the learned potential": 32, "by DFT, until clearly higher": 1}, "in_PBE0-D3(BJ)": {"bonds_to_the_centre": [{"ligand": "Cp", "count": 2, "binds": "by 5 of its 5 possible donor atoms", "distances_Å": {"Mg–C": [2.323, 2.323, 2.323, 2.324, 2.324]}, "sum_of_those_bonds'_orders": 0.31, "ligand's_intrinsic_charge_e": -0.9}], "angles_degrees": {"Cp–Mg–Cp": [180]}, "centre's_charge_e": {"intrinsic": 1.79, "Bader": 1.71}, "dipole_moment_D": 0.01, "highest_filled_level_eV": -6.36, "orbital_gap_eV": 6.09, "zero_point_energy_kJ_per_mol": 439.6, "entropy_at_298_K_J_per_mol_K": 390, "strongest_harmonic_infrared_bands_[cm⁻¹,km/mol]": [[502, 90], [797, 558], [1035, 85], [1154, 8], [3247, 12]], "atoms_Å": "Mg 0.000 0.000 0.000; C 0.705 0.125 -2.211; C 1.065 1.336 -1.575; C -0.123 1.995 -1.184; C -1.218 1.192 -1.578; C -0.707 0.036 -2.212; H 1.387 -0.598 -2.632; H 2.071 1.699 -1.426; H -0.184 2.951 -0.685; H -2.263 1.426 -1.433; H -1.291 -0.767 -2.636; C 0.603 0.013 2.243; C 1.249 -1.086 1.632; C 0.253 -1.985 1.184; C -1.008 -1.440 1.519; C -0.792 -0.205 2.173; H 1.090 0.864 2.696; H 2.316 -1.222 1.536; H 0.426 -2.927 0.686; H -1.968 -1.894 1.321; H -1.558 0.448 2.564"}}, {"species": "PMe3", "name": "trimethylphosphine", "formula": "C3H9P", "smiles": "CP(C)C", "spin": "singlet"}], "run_times": ["search over shapes, conformers and spins, with the learned potential OrbMol-v2, 3 runs (13 to 34 atoms): 17 to 480 s each on 4 vCPUs (AMD EPYC).", "PBE0-D3(BJ) relaxations and vibrations, in the DFT code (34 atoms): 415 s on 16 vCPUs (AMD EPYC).", "single points in four functionals, with PBE0's charges and bond orders, in the DFT code (34 atoms): 262 s on 16 vCPUs (AMD EPYC).", "PBE0-D3(BJ) relaxations and vibrations, in the DFT code (21 atoms): 76 s on 8 vCPUs (AMD EPYC).", "single points in four functionals, with PBE0's charges and bond orders, in the DFT code (21 atoms): 90 s on 8 vCPUs (AMD EPYC).", "PBE0-D3(BJ) relaxations and vibrations, in the DFT code (13 atoms): 23 s on 4 vCPUs (AMD EPYC).", "single points in four functionals, with PBE0's charges and bond orders, in the DFT code (13 atoms): 56 s on 4 vCPUs (AMD EPYC).", "CCSD(T) in a triple-zeta basis, and MP2 in a quadruple-zeta one, in the DFT code (34 atoms): 70 s on one H200.", "CCSD(T) in a triple-zeta basis, and MP2 in a quadruple-zeta one, in the DFT code (21 atoms): 328 s on 32 vCPUs (AMD EPYC).", "CCSD(T) in a triple-zeta basis, and MP2 in a quadruple-zeta one, in the DFT code (13 atoms): 18 s on 16 vCPUs (AMD EPYC).", "PBE0-D3(BJ) single points of the two unrelaxed fragments, in the DFT code (21 atoms): 14 s on 8 vCPUs (AMD EPYC)."]}